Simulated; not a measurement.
{"subject": "Diffusion of one Cu adatom on Ta(110) with Ni in a quarter of its top layer", "series": ["Adatoms on Ta(110) with Ni in a quarter of its top layer, in which the adatom changes", "Cu adatoms on Ta(110), with a solute in a quarter of its top layer, in which the solute changes"], "substrate": "The cell has Ni₄Ta₆₀ and one adatom, in 11.37 × 11.37 Å at 109°, and is 22.4 Å high. It was cut from the bcc crystal (a = 3.281 Å in PBEsol), with close-packed rows along x, and its lowest 32 atoms are held. The added element's arrangement is a chosen model, p(2×2), and wasn't compared with others, such as mixed, clustered or misfitted ones. The clean slab was relaxed in each semilocal method, also from one random shake, which found nothing lower by over 0.02 eV. No other reconstruction was tried, whatever the real face does.", "method": {"PBEsol": "Plane-wave PAW in the DFT code, with a cutoff of 420 eV (the middle of a smooth one), 3 × 3 k-points centred on Γ, Gaussian smearing of 0.15 eV extrapolated to zero, and a dipole correction. Sites and saddles were run without spin, unless a test of each found a lower magnetic state. Each site and saddle is converged to 0.03 eV/Å on DFT's own forces, and each saddle's DFT curvature along its path is negative or nearly zero, unless a doubt says otherwise. Forces had an SCF tolerance of 1e-6 eV an atom, which is looser than the default. Each energy had the default, and the program's search for lower electronic states. In a magnetic slab that search keeps the order of the slab's moments.", "r²SCAN+rVV10": "Converged in the same way at its own lattice constant (+0.4%), with a cutoff of 510 eV. Its points began at PBEsol's, and it had no search of its own for other sites or paths.", "RPBE": "Converged in the same way at its own lattice constant (+1.8%), with a cutoff of 420 eV. PBEsol's points didn't give its barriers, so it had a search of its own, from those paths.", "search": "The learned potential PET-OMat-S v1.0.0, corrected to this case's 36 PBEsol points, proposed the structures. From 13 unlike places it found 3 sites and traced 5 paths between sites, and 4 exchanges with one surface atom, of which DFT followed the lowest if it came within about 0.6 eV of the hops. Every energy here is DFT's, but which sites a saddle joins, and the stability of each point in other directions, rest on that corrected potential.", "left_out": "The energies have no zero-point or thermal part, and no spin–orbit coupling. The cell is neutral, and the surface has no defects but those named."}, "known_errors": ["No measurement on a strained, capped, alloyed or partly covered metal was compared. Against 87 measured barriers on flat faces, mostly of metals, r²SCAN+rVV10's median error is 26% (0.08 eV), more often too high than too low, which misses our mark of 20%. Between cases that share an adatom or a substrate and differ by over 0.1 eV, it has the right order in 169 of 186 pairs, with a mean error of 47% of the mean difference. The measurements have errors too, and those of different laboratories sometimes differ severalfold. On the 67 that all three have, the median errors are 25% in r²SCAN+rVV10, 26% in PBEsol and 19% in RPBE.", "Against 26 measured adsorption energies of metal atoms, nearly all on metals, r²SCAN+rVV10's median error is 26% (0.53 eV; always guessing the measured median gives 15%), and it binds too strongly in 21. That misses our mark of 10%.", "A harder search from other starts, begun on another potential, was made for 24 random cases of this sort. It changed none of 31 barriers by over 0.03 eV, and 2 more had a value in only one of the searches. Rearranged structures are only met by chance, and it met one over 0.1 eV below the usual search's lowest in 1 of those cases. In one its lowest site was 1.6 eV (20%) higher.", "In 15 random cases on flat metals, two more layers with a finer k-mesh and more vacuum changed barriers by a mean of 0.01 eV (2% of their mean size) and at most 0.03 eV, and adsorption energies by a mean of 0.04 eV (1% or less of their mean size) and at most 0.14 eV. In 1 case the larger cell gave no barrier. In one more the two cells' lowest sites were unlike structures, 2.8 eV apart.", "In 11 random cases on flat metals, a wider cell changed barriers by a mean of 0.01 eV (3% of their mean size) and at most 0.07 eV, and adsorption energies by a mean of 0.04 eV (1% of their mean size) and at most 0.11 eV. In one more the two cells' lowest sites were unlike structures, 1.1 eV apart."], "meanings": "An adsorption energy is from the clean slab and the free atom, and is negative where the atom binds. A barrier for hopping is the highest saddle on the lowest route that was found from the adatom's lowest site to a copy of it, less that site's energy. A structure counts as rearranged, and not as a site, if an atom of the slab has left its place, or if the adatom lies over 2 Å below where it would touch the slab from above (by covalent radii). In an exchange the adatom takes a surface atom's place, and that atom becomes the adatom. Its barrier also counts from the lowest site.", "doubts": ["Some of these results are doubtful; see the notes after them."], "energies_eV": {"barrier for hopping, in the easiest direction": {"PBEsol": 0.616, "r²SCAN+rVV10": 0.613, "RPBE": 0.437}, "barrier for exchange with a surface atom": {"PBEsol": 0.72, "r²SCAN+rVV10": 0.7, "RPBE": 0.761}, "adsorption energy": {"PBEsol": -3.938, "r²SCAN+rVV10": -3.993, "RPBE": -3.103}}, "agreement_between_methods": ["The barrier for hopping spans 0.179 eV among these 3 methods, or 32% of their mean size.", "The adsorption energy spans 0.890 eV among these 3 methods, or 24% of their mean size.", "Of the easiest hop and exchange, the easiest hop is lower in PBEsol, r²SCAN+rVV10 and RPBE.", "They agree on the sign of each energy that more than one of them gives."], "rates_per_second": {"about": "At 25, 100, 250 and 400 °C, for crossing one copy of that saddle from the site that its barrier counts from, by transition-state theory with no tunnelling or recrossing. Every method takes PBEsol's prefactors, which treat the adatom alone, on a held slab, as a quantum harmonic oscillator. The prefactors haven't been checked against measurements, and an error of 0.1 eV in a barrier changes a rate 49-fold at 25 °C and 5.6-fold at 400 °C.", "hopping, in the easiest direction": {"prefactor": "2.7e12, 2.7e12, 2.7e12, 2.7e12 (from vibrations of 2.5, 3.9 and 4.8 THz at the site, and 3.3 and 5.5 THz across the saddle)", "PBEsol": "1.0e2, 1.3e4, 3.1e6, 6.5e7", "r²SCAN+rVV10": "1.2e2, 1.4e4, 3.3e6, 6.8e7", "RPBE": "1.1e5, 3.3e6, 1.6e8, 1.4e9", "fastest_over_slowest": "1.1e3, 2.6e2, 53, 22"}, "exchange with a surface atom": {"prefactor": "2.7e12, 2.7e12, 2.7e12, 2.7e12 (assumed to be that for hopping in the easiest direction, so these rates may be tenfold off or more)", "PBEsol": "1.8e0, 5.0e2, 3.1e5, 1.1e7", "r²SCAN+rVV10": "3.9e0, 9.3e2, 4.8e5, 1.5e7", "RPBE": "3.6e-1, 1.4e2, 1.2e5, 5.3e6", "fastest_over_slowest": "11, 6.7, 3.9, 2.9"}}, "routes_in_PBEsol": {"barrier for hopping, in the easiest direction": "Routes of this height span the whole plane. On the corrected potential one of them has 3 moves, of 2.7, 2.7 and 2.7 Å, and advances by (-3.8, -5.3) Å.", "barrier for exchange with a surface atom": "On the corrected potential the Ni atom that is pushed out ends 3.1 Å from where the adatom was."}, "sites_and_saddles_in_PBEsol": {"lowest site": {"place": "0.3 Å from a long bridge (the lattice's own site)", "nearest_neighbours_A": "1 Ni at 2.36, 1 Ta at 2.57, 2 Ta at 2.75", "height_over_the_clean_slab's_outermost_atom_A": 1.54, "most_displaced_atom_of_the_slab": "Ni, by 0.19 Å", "adatom's_Bader_charge_e": -0.37, "adatom's_Hirshfeld_moment_muB": 0.0, "change_in_the_work_function_eV": -0.03, "atoms_around_the_adatom_A": "Cu 0.00 0.00 0.00; Ni 0.88 1.25 -1.79; Ta -1.21 -1.70 -1.49; Ta 1.64 -1.58 -1.53; Ta -2.04 1.02 -1.53; Ta -0.18 -0.25 -3.69; Ta 3.62 1.08 -1.55; Ta -0.19 3.78 -1.54"}, "saddle of the hop": {"energy_over_the_lowest_site_eV": 0.616, "place": "0.2 Å from a short bridge", "nearest_neighbours_A": "1 Ta at 2.49, 1 Ta at 2.53", "height_over_the_clean_slab's_outermost_atom_A": 2.03, "most_displaced_atom_of_the_slab": "Ta, by 0.07 Å", "adatom's_Bader_charge_e": -0.35, "adatom's_Hirshfeld_moment_muB": 0.0, "change_in_the_work_function_eV": -0.12, "adatom's_rough_share_of_the_motion_along_the_path": 0.96, "atoms_around_the_adatom_A": "Cu 0.00 0.00 0.00; Ta -1.42 -0.26 -2.03; Ta 1.50 -0.24 -2.03; Ni 0.53 2.44 -2.25; Ta -0.41 -2.89 -1.99; Ta -2.29 2.43 -2.03"}, "saddle of the exchange": {"energy_over_the_lowest_site_eV": 0.72, "nearest_neighbours_A": "1 Ni at 2.55, 2 Ta at 2.67, 1 Ta at 2.90, 1 Ta at 2.91, 1 Ta at 3.06, 2 Ta at 3.13, 1 Ta at 3.14", "height_over_the_clean_slab's_outermost_atom_A": -0.07, "most_displaced_atom_of_the_slab": "Ni, by 2.66 Å, with its neighbours 2 Ta at 2.38, 1 Cu at 2.55, 1 Ta at 2.67 Å", "adatom's_Bader_charge_e": -0.48, "adatom's_Hirshfeld_moment_muB": 0.0, "change_in_the_work_function_eV": 0.05, "adatom's_rough_share_of_the_motion_along_the_path": 0.06, "atoms_around_the_adatom_A": "Cu 0.00 0.00 0.00; Ni 1.77 -1.25 1.35; Ta 0.97 1.38 -2.08; Ta -0.98 -1.37 -2.08; Ta -2.90 -0.02 0.05; Ta -0.95 2.74 0.05; Ta 1.89 -1.33 -2.01; Ta 3.12 0.22 0.07; Ta 0.83 -3.02 0.07; Ta -1.90 1.34 -2.10; Ta 1.91 2.79 0.10; Ta -1.99 -2.73 0.10"}, "end of the exchange": {"nearest_neighbours_A": "2 Ta at 2.64, 2 Ta at 2.88, 2 Ta at 2.93, 1 Ta at 3.09, 1 Ta at 3.14", "height_over_the_clean_slab's_outermost_atom_A": -0.12, "most_displaced_atom_of_the_slab": "Ni, by 3.41 Å, with its neighbours 2 Ta at 2.44, 1 Ta at 2.51 Å", "place": "in the place of the atom that it pushed out", "adatom's_Bader_charge_e": -0.56, "adatom's_Hirshfeld_moment_muB": 0.0, "change_in_the_work_function_eV": -0.08, "atoms_around_the_adatom_A": "Cu 0.00 0.00 0.00; Ta 0.94 1.38 -2.05; Ta -0.98 -1.35 -2.05; Ta 2.87 0.03 0.12; Ta 0.93 -2.72 0.12; Ta -0.99 2.76 0.08; Ta -2.93 0.01 0.08; Ta 1.88 -1.33 -2.07; Ta -1.93 1.36 -2.07; Ta 1.89 2.71 0.14; Ta -1.93 -2.68 0.14; Ni 2.26 -1.60 1.83"}, "other site 1": {"energy_over_the_lowest_site_eV": 0.212, "place": "0.3 Å from a threefold site", "nearest_neighbours_A": "2 Ta at 2.58, 1 Ta at 2.64", "height_over_the_clean_slab's_outermost_atom_A": 1.92, "most_displaced_atom_of_the_slab": "Ta, by 0.05 Å", "adatom's_Bader_charge_e": -0.42, "adatom's_Hirshfeld_moment_muB": 0.0, "change_in_the_work_function_eV": -0.11, "atoms_around_the_adatom_A": "Cu 0.00 0.00 0.00; Ta 1.34 1.11 -1.91; Ta -0.60 -1.63 -1.91; Ta -1.52 1.08 -1.87; Ni 2.27 -1.60 -2.14; Ta 0.35 -0.24 -4.09"}}, "in_the_other_searches": {"RPBE": {"lowest site": {"place": "0.3 Å from a long bridge (the lattice's own site)", "nearest_neighbours_A": "1 Ni at 2.45, 1 Ta at 2.63, 1 Ta at 2.83, 1 Ta at 2.84", "size_of_the_adatom's_moment_muB": 0.0}, "saddle of the easiest hop": {"place": "0.3 Å from a short bridge", "nearest_neighbours_A": "1 Ta at 2.57, 1 Ta at 2.61", "size_of_the_adatom's_moment_muB": 0.0}}}, "clean_surface": {"work_function_eV": {"PBEsol": 4.45, "r²SCAN+rVV10": 4.49, "RPBE": 4.2}, "top_layer's_d_band_centre_from_the_Fermi_level_eV": {"PBEsol": {"Ni": -1.57, "Ta": 1.0}}, "largest_Hirshfeld_moment_of_an_atom_muB": {"PBEsol": 0.0, "r²SCAN+rVV10": 0.17, "RPBE": 0.0}}, "free_atom": {"moment_muB": {"PBEsol": 1.0, "r²SCAN+rVV10": 1.0, "RPBE": 1.0}}, "notes_on_the_results": {"doubts": ["For the lowest site, saddle of the hop, saddle of the exchange and other site 1, the program warned in r²SCAN+rVV10 that it couldn't confirm the electronic state as the lowest.", "The clean slab is magnetic in r²SCAN+rVV10 (up to 0.17 μB on an atom), but not in PBEsol and RPBE. That magnetism may be an error of the functional, which its values then carry."]}, "run_times": ["r²SCAN+rVV10 relaxation of a bulk metal in the DFT code (1 atoms): 12 s on 8 vCPUs (AMD EPYC).", "r²SCAN+rVV10 relaxation of a clean slab (64 atoms): 3,239 s on 16 vCPUs (AMD EPYC).", "PBEsol relaxation of a bulk metal in the DFT code (1 atoms): 8 s on 8 vCPUs (AMD EPYC).", "PBEsol relaxation of a clean slab, 2 runs (64 atoms): 139 to 510 s each on 16 vCPUs (AMD EPYC, Intel Xeon).", "search for sites and paths on the learned potential PET-OMat-S v1.0.0 (65 atoms): 193 s on 8 vCPUs (Intel Xeon).", "PBEsol single points that steer the search in the DFT code, 5 runs (65 atoms): 190 to 560 s each on 16 vCPUs (AMD EPYC 9755, Intel Xeon).", "search for sites and paths on the learned potential PET-OMat-S v1.0.0, corrected to the DFT points so far, 13 runs (65 atoms): 201 to 453 s each on 8 vCPUs (AMD EPYC, Intel Xeon).", "PBEsol points that settle a minimum, and its search for lower states, in the DFT code, 3 runs (65 atoms): 626 to 820 s each on 16 vCPUs (Intel Xeon, Intel Xeon 6975P-C).", "PBEsol points that settle a saddle, and its search for lower states, in the DFT code, 3 runs (65 atoms): 734 to 762 s each on 16 vCPUs (AMD EPYC, Intel Xeon).", "PBEsol single point of a clean slab, with the search for lower states, in the DFT code (64 atoms): 562 s on 16 vCPUs (AMD EPYC).", "PBEsol states of a free atom in the DFT code (1 atoms): 11 s on 8 vCPUs (AMD EPYC).", "PBEsol single points for the adatom's vibrations in the DFT code, 2 runs (65 atoms): 321 to 402 s each on 16 vCPUs (AMD EPYC, Intel Xeon).", "r²SCAN+rVV10 single point of a clean slab, with the search for lower states, in the DFT code (64 atoms): 175 s on one H100.", "r²SCAN+rVV10 states of a free atom in the DFT code (1 atoms): 30 s on 8 vCPUs (AMD EPYC).", "r²SCAN+rVV10 points that settle a minimum, and its search for lower states, in the DFT code, 2 runs (65 atoms): 5,879 to 9,314 s each on 16 vCPUs (Intel Xeon).", "r²SCAN+rVV10 points that settle a saddle, and its search for lower states, in the DFT code, 2 runs (65 atoms): 3,294 to 5,914 s each on 16 vCPUs (AMD EPYC).", "RPBE relaxation of a bulk metal in the DFT code (1 atoms): 9 s on 8 vCPUs (AMD EPYC).", "RPBE relaxation of a clean slab, 2 runs (64 atoms): 117 to 976 s each on 16 vCPUs (AMD EPYC, Intel Xeon).", "RPBE single point of a clean slab, with the search for lower states, in the DFT code (64 atoms): 598 s on 16 vCPUs (AMD EPYC).", "RPBE states of a free atom in the DFT code (1 atoms): 11 s on 8 vCPUs (AMD EPYC).", "RPBE points that settle a minimum, and its search for lower states, in the DFT code, 2 runs (65 atoms): 669 to 853 s each on 16 vCPUs (AMD EPYC).", "RPBE points that settle a saddle, and its search for lower states, in the DFT code, 2 runs (65 atoms): 1,334 to 1,665 s each on 16 vCPUs (AMD EPYC 9755, Intel Xeon 6975P-C).", "PBEsol points that settle a saddle, and its search for lower states, in the DFT code (65 atoms): 59 s on one H100.", "r²SCAN+rVV10 points that settle a saddle, and its search for lower states, in the DFT code (65 atoms): 92 s on one H100.", "RPBE points that settle a saddle, and its search for lower states, in the DFT code (65 atoms): 45 s on one H100.", "RPBE single points that steer the search in the DFT code, 3 runs (65 atoms): 10 to 23 s each on one H100.", "RPBE points that settle a minimum, and its search for lower states, in the DFT code (65 atoms): 42 s on one H100."]}